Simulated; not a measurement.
{"formula": "Sr5Sn3", "space_group": "I4/mcm", "property": "phonon spectrum", "method": {"name": "harmonic phonons by finite displacements in r²SCAN", "program": "The DFT code for the forces and phonopy 4.13 for the interpolation, with our own scripts for the force constants and sums", "known_error": "In our tests on crystals that r²SCAN makes metals without moments, the entropy at 298 K was typically 2% from the measured one and at worst 13% too low (13 crystals), the highest optical frequency at Γ, without any longitudinal shift, typically 4% and at worst 14% (14), and the zone's boundary wasn't tested."}, "notes": ["The force constants are from frozen waves at 4 distinct wavevectors, on a superlattice that is at least 17 Å across. The softest waves were calculated again with more k-points.", "The electrons are smeared by 0.15 eV, which weakens any anomaly that comes from the Fermi surface.", "The sums over the modes are given whether or not the crystal survives to each temperature, and leave out anharmonicity, thermal expansion and the electrons' part.", "The k-points can move a metal's low modes far: in our tests a denser mesh raised one by half in one metal, and made a large imaginary one real in another.", "An instability that the Fermi surface causes between the calculated wavevectors could be missed, as could a weak one to a uniform strain.", "The Debye temperature is that of a Debye spectrum with the same mean frequency, and can lie far from the usual one, which rests on the sound waves.", "The dispersion's lines are in the reciprocal axes of the conventional cell, and run from Γ up to the wave that doubles the primitive cell. A point with * is interpolated, which is least sure for the lowest branches, and can make a real mode imaginary.", "Wavevectors q are in the reciprocal axes of the conventional cell.", "The values leave out spin–orbit coupling."], "caution": "Some of these results are doubtful; see the notes after them.", "structure": {"cell": {"a": 8.608, "c": 16.438}, "sites": [["Sr", "4c", 0, 0, 0], ["Sr", "16l", 0.1787, 0.6787, 0.1401], ["Sn", "4a", 0, 0, 0.25], ["Sn", "8h", 0.3803, 0.8803, 0]], "relaxed_in": "r²SCAN", "starting_structure": "a measured one from the Crystallography Open Database"}, "values": {"has_imaginary_modes": false, "highest_frequency_cm-1": 167, "optical_frequencies_at_gamma_cm-1": [32, 52, 63, 63, 63, 64, 67, 67, 73, 75, 75, 77, 79, 79, 81, 81, 84, 84, 85, 85, 89, 90, 90, 92, 93, 94, 96, 97, 97, 100, 102, 102, 111, 111, 113, 115, 116, 119, 122, 134, 134, 137, 137, 164, 166], "frequencies_at_zone_boundary_cm-1": {"q = (0, 0, 1)": [16, 33, 33, 43, 55, 55, 64, 67, 68, 72, 72, 73, 73, 74, 76, 79, 79, 80, 85, 86, 86, 86, 86, 86, 88, 88, 92, 96, 98, 98, 99, 99, 102, 102, 103, 103, 105, 105, 107, 108, 121, 134, 134, 134, 140, 140, 164, 166], "q = (1/2, 0, 1/2)": [30, 30, 47, 47, 50, 50, 66, 66, 68, 68, 69, 69, 75, 75, 76, 76, 79, 79, 80, 80, 84, 84, 86, 86, 88, 88, 92, 92, 98, 98, 101, 101, 103, 103, 109, 109, 110, 110, 115, 115, 124, 124, 133, 133, 137, 137, 166, 166], "q = (1/2, 1/2, 0)": [33, 35, 48, 49, 54, 57, 57, 57, 59, 61, 63, 72, 72, 76, 78, 79, 80, 81, 84, 84, 86, 87, 89, 89, 90, 90, 91, 91, 92, 97, 100, 102, 102, 106, 108, 108, 110, 113, 114, 118, 122, 129, 129, 132, 134, 134, 167, 167]}, "dispersion_cm-1": {"(ζ, 0, 0)": {"ζ = 0": [0, 0, 0, 32, 52, 63, 63, 63, 64, 67, 67, 73, 75, 75, 77, 79, 79, 81, 81, 84, 84, 85, 85, 89, 90, 90, 92, 93, 94, 96, 97, 97, 100, 102, 102, 111, 111, 113, 115, 116, 119, 122, 134, 134, 137, 137, 164, 166], "ζ = 1/2*": [26, 32, 46, 47, 53, 55, 60, 60, 61, 72, 73, 73, 76, 76, 77, 77, 78, 79, 80, 80, 81, 83, 85, 88, 88, 89, 93, 93, 95, 99, 99, 101, 104, 105, 105, 108, 109, 112, 117, 117, 120, 127, 132, 133, 136, 138, 166, 166], "ζ = 1": [16, 33, 33, 43, 55, 55, 64, 67, 68, 72, 72, 73, 73, 74, 76, 79, 79, 80, 85, 86, 86, 86, 86, 86, 88, 88, 92, 96, 98, 98, 99, 99, 102, 102, 103, 103, 105, 105, 107, 108, 121, 134, 134, 134, 140, 140, 164, 166]}, "(ζ, ζ, 0)": {"ζ = 0": [0, 0, 0, 32, 52, 63, 63, 63, 64, 67, 67, 73, 75, 75, 77, 79, 79, 81, 81, 84, 84, 85, 85, 89, 90, 90, 92, 93, 94, 96, 97, 97, 100, 102, 102, 111, 111, 113, 115, 116, 119, 122, 134, 134, 137, 137, 164, 166], "ζ = 1/4*": [29, 30, 32, 45, 50, 52, 57, 64, 65, 67, 69, 72, 73, 77, 78, 78, 79, 80, 80, 82, 82, 85, 87, 88, 88, 89, 90, 94, 95, 96, 96, 104, 105, 106, 107, 108, 112, 114, 115, 118, 120, 123, 131, 134, 135, 136, 165, 167], "ζ = 1/2": [33, 35, 48, 49, 54, 57, 57, 57, 59, 61, 63, 72, 72, 76, 78, 79, 80, 81, 84, 84, 86, 87, 89, 89, 90, 90, 91, 91, 92, 97, 100, 102, 102, 106, 108, 108, 110, 113, 114, 118, 122, 129, 129, 132, 134, 134, 167, 167]}, "(0, 0, ζ)": {"ζ = 0": [0, 0, 0, 32, 52, 63, 63, 63, 64, 67, 67, 73, 75, 75, 77, 79, 79, 81, 81, 84, 84, 85, 85, 89, 90, 90, 92, 93, 94, 96, 97, 97, 100, 102, 102, 111, 111, 113, 115, 116, 119, 122, 134, 134, 137, 137, 164, 166], "ζ = 1/2*": [20, 20, 25, 28, 58, 61, 61, 66, 66, 68, 68, 73, 75, 75, 77, 79, 79, 83, 83, 84, 84, 84, 87, 89, 89, 90, 90, 95, 96, 97, 98, 98, 99, 102, 102, 107, 107, 109, 111, 115, 119, 130, 134, 134, 138, 138, 164, 166], "ζ = 1": [16, 33, 33, 43, 55, 55, 64, 67, 68, 72, 72, 73, 73, 74, 76, 79, 79, 80, 85, 86, 86, 86, 86, 86, 88, 88, 92, 96, 98, 98, 99, 99, 102, 102, 103, 103, 105, 105, 107, 108, 121, 134, 134, 134, 140, 140, 164, 166]}}, "density_of_states": {"bin_width_cm-1": 10, "percent_of_modes": [0, 0, 2, 3, 3, 5, 8, 14, 17, 12, 12, 8, 3, 9, 0, 0, 4]}, "mean_frequency_cm-1": 91, "mean_frequency_by_element_cm-1": {"Sr": 92, "Sn": 89}, "debye_temperature_of_the_mean_frequency_K": 174, "widest_gap_cm-1": 24, "branch_groups": [{"branches": 46, "range_cm-1": [0, 140], "kinetic_energy_percent": {"Sr": 65, "Sn": 35}}, {"branches": 2, "range_cm-1": [164, 167], "kinetic_energy_percent": {"Sn": 88, "Sr": 12}}], "zero_point_energy_meV_per_atom": 16.9, "vibrational_free_energy_meV_per_atom": {"50 K": 15, "100 K": 7, "200 K": -24, "298 K": -68, "600 K": -246, "1000 K": -543}, "vibrational_entropy_J_per_K_mol_atoms": {"50 K": 8.9, "100 K": 21.8, "200 K": 37.7, "298 K": 47.4, "600 K": 64.7, "1000 K": 77.4}, "isochoric_heat_capacity_J_per_K_mol_atoms": {"50 K": 14.7, "100 K": 21.5, "200 K": 24.0, "298 K": 24.5, "600 K": 24.8, "1000 K": 24.9}, "isochoric_specific_heat_at_298_K_J_per_g_K": 0.247, "mean_on_site_force_constant_N_per_m": {"Sr": 48, "Sn": 63}, "rms_displacement_along_one_axis_at_298_K_Å": {"Sr": 0.131, "Sn": 0.114}, "rms_displacement_along_one_axis_at_0_K_Å": {"Sr": 0.049, "Sn": 0.043}, "rms_displacement_by_axis_at_298_K_Å": {"Sr": {"c": 0.148, "perpendicular to c": 0.122}, "Sn": {"c": 0.127, "perpendicular to c": 0.107}}}, "ground_state": {"method": "r²SCAN", "program": "dft", "energy_above_hull_meV_per_atom": 4, "magnetic_order": "none"}, "notes_on_the_results": {"notes": ["The zone's boundary is listed only where a wave doubles the cell. The softest mode there has 88% of its kinetic energy on Sr and 12% on Sn. Sr moves furthest.", "It's calculated as a metal, without LO–TO splitting, so if the real crystal has a gap, the top of each band of modes may be too low.", "The remaining notes are on the crystal's structure and ground state.", "The ground state's bands, in r²SCAN, touch or overlap only slightly, and that functional can close a real gap.", "Spin–orbit coupling takes the ground state's density of states at the Fermi level from 0.17 to 0.12 per eV per atom."]}, "run_times": {"this_property": ["r²SCAN single point, 41 runs: from 20 s (16 atoms, 6×6×6 k-mesh) to 6.3 min (32 atoms, 256 k-points) on 16 vCPUs (AMD EPYC), summing to 1.9 h.", "phonopy, phonon spectrum and thermal properties from given force constants (16 atoms): 2 s on 4 vCPUs (AMD EPYC).", "phonopy, phonon density of states from given force constants (16 atoms): 2 s on 4 vCPUs (AMD EPYC).", "phonopy, phonon dispersion from given force constants (16 atoms): 2 s on 4 vCPUs (AMD EPYC).", "Together these used 30 vCPU-hours."]}}